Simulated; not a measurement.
{"formula": "V6Sn2C", "space_group": "P-62m", "property": "relaxed structure and formation energy", "method": {"name": "r²SCAN", "program": "dft", "known_error": "On magnetic metals in our tests, it missed measured formation enthalpies by 0.08 eV per atom and volumes by 2% on average. Its competing phases and elements may have used any of our builds. Put on one zero, their energies agreed within 0.13 meV per atom in nine of ten, but about one magnetic run in fifty ended in another state."}, "notes": ["A learned potential took the relaxation's first steps, and DFT finished it. No distortion of lower symmetry was looked for, except any that an order of spins or orbitals brings, so the crystal may be unstable against one.", "The values with spin–orbit coupling rest on a further run, with no atom moved and the spins started along c. All the others leave it out.", "The hull is built from a list of measured and predicted phases of these elements, in the same method. Most of those were relaxed by a learned potential and then loosely by DFT, which in a few left the potential's cell as it was.", "In our tests the cohesive energies of 22 transition metals missed by 0.4 eV per atom on average, and a compound carries its elements' errors in proportion.", "The states at the Fermi level are averaged over about 0.1 eV.", "A label such as V1 counts that element's sites, in the structure's order.", "Our list of phases has no other structure of this formula, so none was compared.", "r²SCAN puts grey tin, the reference for Sn, about 0.1 eV per atom too far below white tin, the metal (against the real difference in Mehl et al., arXiv:2010.07168). So a metal's formation energy can be about 0.1 eV too high for each Sn atom, as our fit to measured intermetallics also finds, with a wide scatter. That changes its energy above the hull only where elemental Sn is a competing phase.", "r²SCAN can give a metal moments that are too large, or that the real one lacks, and can choose the wrong order."], "values": {"formation_energy_eV_per_atom": -0.199, "energy_above_hull_meV_per_atom": 105, "cohesive_energy_eV_per_atom": 4.88, "band_gap_eV": 0.0, "states_at_fermi_level_per_eV_per_atom": 0.44, "unenhanced_sommerfeld_coefficient_mJ_per_K2_per_mol_of_atoms": 1.04, "density_g_per_cm3": 7.08, "volume_Å3_per_atom": 14.47, "magnetic_order": "antiferromagnetic", "kind_of_order_is_decided_in_this_method": true, "net_moment_μB_per_formula_unit": 0.0, "formation_energy_with_spin_orbit_eV_per_atom": -0.2, "band_gap_with_spin_orbit_eV": 0.0, "states_at_fermi_level_with_spin_orbit_per_eV_per_atom": 0.44, "dimensions_of_bonding": 3, "is_polar": false, "nearest_neighbours_Å": {"V–C": 2.2, "V–Sn": 2.78}, "neighbours": {"V1": "2 C at 2.20 Å (89° apart), 8 V (4 at 2.57, 2 at 2.71 and 2 at 3.09 Å) and 2 Sn at 2.78 Å", "V2": "1 C at 2.32 Å, 6 V (4 at 2.57 and 2 at 3.09 Å) and 4 Sn at 2.79 Å", "Sn": "9 V (3 at 2.78 and 6 at 2.79 Å) and 2 Sn at 3.09 Å", "C": "9 V (6 at 2.20 and 3 at 2.32 Å) [CV₉ tricapped trigonal prism]"}, "lowest_mixture_of_other_formulas": [{"formula": "V2Sn", "space_group": "I4/mmm", "share_of_atoms": 0.667, "formation_energy_eV_per_atom": -0.17, "structure_is_from": "OQMD"}, {"formula": "V2C", "space_group": "Pnma", "share_of_atoms": 0.333, "formation_energy_eV_per_atom": -0.572, "structure_is_by_analogy": true}], "energy_above_that_mixture_meV_per_atom": 105}, "structure": {"cell": {"a": 6.972, "c": 3.093}, "sites": [["V", "3f", 0.224, 0, 0], ["V", "3g", 0.6671, 0, 0.5], ["Sn", "2c", "1/3", "2/3", 0], ["C", "1b", 0, 0, 0.5]], "relaxed_in": "r²SCAN", "before_relaxation": {"source": "a calculated one from the Alexandria database", "space_group": "P-62m", "cell": {"a": 6.985, "c": 3.077}, "sites": [["V", "3f", 0.2233, 0, 0], ["V", "3g", 0.6685, 0, 0.5], ["Sn", "2c", "1/3", "2/3", 0], ["C", "1b", 0, 0, 0.5]]}}, "notes_on_the_results": {"notes": ["The formation energy is relative to bcc V, grey Sn and graphite.", "The V₂C in the mixture lies 9 meV per atom below a measured form, which is in space group Pbcn (COD 1533881)."]}, "run_times": {"relaxation_and_ground_state": ["The learned potential PET-OMat, first guess at the structure, which DFT may not use (9 atoms): 7 s on 4 vCPUs (AMD EPYC).", "r²SCAN single point, 5 runs (9 atoms, spin-polarised): from 63 s (128 k-points) to 5.8 min (468 k-points, light settings) on 4 vCPUs (AMD EPYC), summing to 14 min.", "r²SCAN single point, 2 runs (9 atoms, 468 k-points, spin-polarised, light settings): 4.2 to 4.6 min each on 16 vCPUs (AMD EPYC).", "r²SCAN relaxation, 2 runs (9 atoms, 324 k-points): 26 s (7 steps) and 32 s (6 steps) on 4 vCPUs (AMD EPYC).", "r²SCAN relaxation, 2 runs (spin-polarised): 17 s (9 atoms, 324 k-points, 7 steps) and 40 s (18 atoms, 144 k-points, 6 steps) on 16 vCPUs (AMD EPYC).", "r²SCAN single point, 10 runs (9 atoms): from 5 s (468 k-points, light settings) to 36 s (768 k-points, spin-polarised) on 4 vCPUs (AMD EPYC), summing to 3.2 min.", "r²SCAN single point, 8 runs: from 8 s (18 atoms, 234 k-points, light settings) to 35 s (18 atoms, 384 k-points, spin-polarised) on 16 vCPUs (AMD EPYC), summing to 2.7 min.", "r²SCAN single point with band energies (18 atoms, 384 k-points, bands at 170 k-points, spin-polarised): 76 s on 16 vCPUs (AMD EPYC).", "r²SCAN single point with density of states (18 atoms, 120 k-points, 960-point k-mesh for the density of states, spin-polarised): 52 s on 16 vCPUs (AMD EPYC).", "r²SCAN+SOC single point with density of states (18 atoms, 120 k-points, 960-point k-mesh for the density of states): 2.5 min on 16 vCPUs (AMD EPYC).", "Together these used 5.8 vCPU-hours."]}}